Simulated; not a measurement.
{"formula": "In4As3P", "space_group": "P-43m", "property": "point defect", "of": {"defect": "interstitial H"}, "method": {"name": "HSE06 supercell at one k-point, with the atoms relaxed from where r²SCAN+rVV10 left them after a search in PBEsol, and corrected for its size, with r²SCAN+rVV10's changes of energy in a larger supercell of 96 atoms", "program": "VASP 6.6.1, with our DFT code for the band gap and the permittivities, and pydefect 0.10.1 for the correction", "known_error": "Hydrogen's levels were 0.09 eV from measured ones on average in eight semiconductors; those tests had no larger supercell and no relaxation in the hybrid."}, "notes": ["Charges from +1 to −1 were calculated, in a supercell of 48 atoms whose images lie 10.4 Å apart. There, at one mean-value k-point, away from Γ, VASP relaxed 16 defect structures with PBEsol, and then, with r²SCAN+rVV10, the best at each charge that the defect held. A relaxation stops, often at its first step in the second functional, once it is predicted to gain under 4 meV more in the first or 8 meV in the second, and that gain is counted. One that runs out of steps may have up to 50 meV left. The size correction (after Kumagai and Oba) uses a static permittivity of 13.9, from our DFT code's perturbation theory with r²SCAN. That functional gives this crystal a direct gap of only 0.37 eV, so the permittivity is a rough one, from a coarse k-mesh that avoids the points of high symmetry.", "A shallow level's depth isn't the hybrid's own, since the model takes its mass and permittivity from the study in r²SCAN."], "caution": "Some of these results are doubtful; see the notes after them.", "structure": {"cell": {"a": 6.032}, "sites": [["In", "4e", 0.246, 0.246, 0.246], ["As", "3c", 0, 0.5, 0.5], ["P", "1a", 0, 0, 0]], "relaxed_in": "r²SCAN+rVV10", "starting_structure": "an ordered model of a disordered alloy, made by putting other elements into a structure from the Materials Project or the Crystallography Open Database and relaxing it with the learned potential PET-OMat"}, "values": {"host_band_gap_eV": 0.65, "stable_charges": [1, 0], "transition_levels": [{"charges": "+1/0", "above_valence_band_eV": 0.65, "below_conduction_band_eV": 0.0, "kind": "shallow donor"}]}, "ground_state": {"method": "r²SCAN+rVV10", "program": "our DFT code", "energy_above_hull_meV_per_atom": 3, "magnetic_order": "none"}, "notes_on_the_results": {"notes": ["VASP then relaxed the perfect cell and three of the defect's structures in HSE06, on the same lattice but without dispersion forces. The perfect cell's atoms hardly moved. The valence-band top is the perfect cell's highest level, moved by r²SCAN's step from its k-point to the true top, and the gap of 0.7 eV is HSE06's by our DFT code.", "With r²SCAN+rVV10, VASP also relaxed the states that are stable or nearly so in a larger supercell, of 96 atoms whose images lie 14.8 Å apart, and corrected them likewise. That changed their energies by +0.01 eV at +1. HSE06 wasn't run in that cell, and its energies at those charges are given the same changes.", "As the Fermi level rises through the gap, the defect's charge goes from +1 to 0. (+1/0) is shallow: no deeper state of its electron was found, and a hydrogen-like model with a calculated band mass of 0.056 free-electron masses binds it by under 0.01 eV. No negative state was found to be stable in the gap.", "Counting from the valence-band top, the study from r²SCAN+rVV10's energies, in the same gap, has (+1/0) shallow, under 0.01 eV from the conduction-band bottom by a hydrogen-like model.", "At a charge of +1, it has 1 P at 1.45 Å, and one In atom has moved 0.7 Å away from it.", "The defect's own relaxation in HSE06 gained 0.01 eV at +1, 0.01 eV at 0 and 0.00 eV at −1.", "From H₂ gas at 1000 K and 1 bar, whatever else that would form, H⁺ costs 0.88 eV with the Fermi level at the valence-band top.", "Only its likeliest places were calculated, so a lower one may have been missed. With so narrow a gap in r²SCAN the bands are far from parabolic, so the band mass is rough, and so is a shallow level's depth. Only the nearest neighbours are listed, so longer bonds may be left out.", "Another form of this crystal is 1 meV per atom lower, so this one may be unstable to a distortion that this supercell can't hold.", "The remaining notes are on the crystal's structure and ground state.", "In r²SCAN+rVV10, a gap as narrow as this crystal's is often half the real one, or less."]}, "run_times": {"this_property": ["Our DFT code, r²SCAN single point, 2 runs (8 atoms): 6 s (54 k-points) and 9 s (256 k-points) on 4 vCPUs (AMD EPYC).", "Our DFT code, r²SCAN single point with band energies, 4 runs (8 atoms, 5×5×5 k-mesh): from 6 s (bands at 2 k-points) to 11 s (bands at 4 k-points) on 4 vCPUs (AMD EPYC), summing to 37 s.", "Our DFT code, HSE06 single point with band energies (8 atoms, 5×5×5 k-mesh, bands at 2 k-points): 53 s on 16 vCPUs (AMD EPYC).", "Our DFT code, r²SCAN DFPT permittivity and Born charges with their ground state (8 atoms, 54 k-points): 2.2 min on 4 vCPUs (AMD EPYC).", "Our DFT code, r²SCAN DFPT Γ-point phonons with their ground state (8 atoms, 54 k-points): 11 min on 4 vCPUs (AMD EPYC).", "pydefect, finite-size charge corrections, 21 runs: 1 to 3 s each on 4 vCPUs, summing to 45 s.", "Its runs, timed or not, include those on the perfect crystal, and the semilocal search for the defect's structures."]}}